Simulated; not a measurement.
{"formula": "La2Hf2O7", "space_group": "Fd-3m", "property": "relaxed structure and formation energy", "method": {"name": "r²SCAN", "program": "dft", "known_error": "On oxides and halides in our tests, it missed measured formation enthalpies by 0.07 eV per atom and volumes by 1% on average. Its competing phases and elements may have used one too. Put on one zero, their energies agreed within 0.13 meV per atom in nine of ten, but about one magnetic run in fifty ended in another state."}, "notes": ["A learned potential took the relaxation's first steps, and DFT finished it. No distortion of lower symmetry was looked for, except any that an order of spins or orbitals brings, so the crystal may be unstable against one.", "The values with spin–orbit coupling rest on a further run, with no atom moved. All the others leave it out.", "The hull is built from a list of measured and predicted phases of these elements, in the same method. Most of those were relaxed by a learned potential and then loosely by DFT, which in a few left the potential's cell as it was.", "In our tests the cohesive energies of 22 transition metals missed by 0.4 eV per atom on average, and a compound carries its elements' errors in proportion.", "A label such as O1 counts that element's sites, in the structure's order.", "The formation energy is relative to double hcp La, hcp Hf and O₂ molecules.", "The relaxed crystal is itself among the listed phases, one from the Materials Project.", "The gap in r²SCAN is typically 20 to 30% too narrow, by our tests."], "structure": {"origin_choice": 2, "cell": {"a": 10.773}, "sites": [["La", "16c", 0, 0, 0], ["Hf", "16d", 0.5, 0.5, 0.5], ["O", "8a", 0.125, 0.125, 0.125], ["O", "48f", 0.42, 0.125, 0.125]], "relaxed_in": "r²SCAN", "before_relaxation": {"source": "a calculated one from the Materials Project", "space_group": "Fd-3m", "origin_choice": 2, "cell": {"a": 10.739}, "sites": [["La", "16c", 0, 0, 0], ["Hf", "16d", 0.5, 0.5, 0.5], ["O", "8a", 0.125, 0.125, 0.125], ["O", "48f", 0.4205, 0.125, 0.125]]}}, "values": {"formation_energy_eV_per_atom": -3.848, "energy_above_hull_meV_per_atom": 0, "cohesive_energy_eV_per_atom": 7.53, "band_gap_eV": 4.76, "gap_is_direct": false, "least_direct_gap_eV": 4.84, "density_g_per_cm3": 7.93, "volume_Å3_per_atom": 14.21, "magnetic_order": "none", "formation_energy_with_spin_orbit_eV_per_atom": -3.846, "band_gap_with_spin_orbit_eV": 4.7, "least_direct_gap_with_spin_orbit_eV": 4.84, "dimensions_of_bonding": 3, "is_polar": false, "nearest_neighbours_Å": {"Hf–O": 2.09, "La–O": 2.33}, "neighbours": {"La": "8 O (2 at 2.33 and 6 at 2.64 Å, the nearest two 180° apart)", "Hf": "6 O at 2.09 Å [HfO₆ octahedron, angles 83 to 97°]", "O1": "4 La at 2.33 Å", "O2": "2 Hf at 2.09 Å (131° apart) and 2 La at 2.64 Å"}, "shortest_distances_of_other_pairs_Å": {"La–La": 3.81, "La–Hf": 3.81, "Hf–Hf": 3.81}, "lowest_mixture_of_other_formulas": [{"formula": "La2HfO5", "space_group": "Pnma", "share_of_atoms": 0.727, "formation_energy_eV_per_atom": -3.769, "structure_is_from": "the Materials Project"}, {"formula": "HfO2", "space_group": "P2_1/c", "share_of_atoms": 0.273, "formation_energy_eV_per_atom": -3.802, "structure_is_from": "the Materials Project"}], "energy_above_that_mixture_meV_per_atom": -70}, "measured": ["The measured melting point is 2633 K, by thermal arrest on cooling (Maram et al., Scientific Reports, 2018).", "The measured heat capacity is 20.85 J/(K·mol of atoms), at 298.15 K, by adiabatic calorimetry (from the paper “Calorimetric Study of the La₂Hf₂O₇ Heat Capacity in the Range 57–302 K”).", "The measured standard entropy is 22.45 J/(K·mol of atoms), at 298.15 K, by adiabatic calorimetry (from the paper “Calorimetric Study of the La₂Hf₂O₇ Heat Capacity in the Range 57–302 K”).", "Measured on La2Hf2O7 (Fd-3m): band gap 5.6 eV (film, photoconductivity).", "Measured: density 7.84 g/cm³ (pyrochlore).", "Measured on La2Hf2O7 (pyrochlore, Fd-3m): optical gap 5.55 eV (film, indirect, annealed at 950 C, transmittance Tauc plot)."], "notes_on_the_results": {"notes": ["Through its 8 O, La shares edges with 6 La and 6 Hf. Through its 6 O, Hf shares edges with 6 La, and corners with 6 Hf (Hf–O–Hf 131°).", "Learned potentials relaxed some other structures of this formula and put them higher, and DFT didn't calculate them, so one may still be lower. Of those with another symmetry than this one, the nearest are in space groups P2_1 and Cmc2_1, and are estimated to lie about 40 and 65 meV per atom higher.", "No moments survive from a start with parallel spins.", "The band gap is indirect, from Γ to a point near k = (0.89, 0, 0). The least direct gap lies at a point near k = (0.89, 0, 0). Here k is in the reciprocal axes of the conventional cell."]}, "run_times": {"relaxation_and_ground_state": ["The learned potential PET-MAD, first guess at the structure, which DFT may not use (22 atoms): 8 s on 4 vCPUs (AMD EPYC).", "r²SCAN single point, 3 runs (22 atoms): from 7 s (3×3×3 k-mesh) to 32 s (5×5×5 k-mesh) on 4 vCPUs, summing to 50 s.", "r²SCAN relaxation (22 atoms, 3×3×3 k-mesh, 5 steps): 10 s on 4 vCPUs (Intel Xeon Platinum 8488C).", "r²SCAN single point with band energies, 3 runs (22 atoms, 3×3×3 k-mesh): from 8 s (bands at 5 k-points) to 15 s (bands at 21 k-points) on 4 vCPUs (AMD EPYC), summing to 31 s.", "r²SCAN+SOC single point with band energies (22 atoms, 3×3×3 k-mesh, bands at 8 k-points): 14 s on 16 vCPUs (AMD EPYC).", "Together these used 10 vCPU-minutes."]}}